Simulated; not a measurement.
{"formula": "MnFe2O4", "space_group": "Fd-3m", "property": "the electronic and static permittivities, Born charges and optical vibrations at Γ", "method": {"name": "the dielectric response, starting from the crystal as relaxed in B3LYP", "program": "our DFT code", "run_in": "B3LYP", "as_run": ["Our DFT code calculated the response to a field and the vibrations at Γ by perturbation theory in B3LYP, for the relaxed crystal, in its magnetic order. The force constants come from a coarser k-mesh than usual, on which soft polar vibrations come out too soft."], "by_quantity": ["birefringence: B3LYP, of the electrons alone, at long wavelengths; in size", "refractive index: B3LYP, of the electrons alone, at long wavelengths"], "in_general": "Perturbation theory gives the electronic permittivity and, except in most magnets, the Born charges. Where it can't take the ground state's functional, another stands in. Harmonic vibrations give the ions' part. Against measurements, r²SCAN's electronic permittivity was typically 5% off (HSE06's 2%), at worst 31% high or 66% low, and the top frequency 3%. Across 120 crystals, r²SCAN's static permittivity was typically 4% off below 20, and 21% above. Our DFT code gives the electrons' response and force constants. A repeat uses VASP. Our own scripts take slopes where runs give only forces or Berry phases, impose symmetry and sum rules, find the modes, and apply Gonze and Lee's formulas.", "caveats": ["It is calculated as a normal spinel, with all the Mn on the tetrahedral sites. Real samples are partly inverted."]}, "notes": ["Our DFT code calculated the response to a field and the vibrations at Γ by perturbation theory in B3LYP, for the relaxed crystal, in its magnetic order. The force constants come from a coarser k-mesh than usual, on which soft polar vibrations come out too soft."], "values": {"electronic_permittivity": 6.05, "static_permittivity": 23.5, "refractive_index": 2.459, "birefringence": 0, "lowest_optical_vibration_at_Γ_in_cm⁻¹": 113, "highest_vibration_at_Γ_without_the_longitudinal_shift_in_cm⁻¹": 621, "highest_vibration_at_Γ_with_the_longitudinal_shift_in_cm⁻¹": 621}, "structure": {"origin_choice": 2, "cell": {"a": 8.569}, "sites": [["Mn", "8a", 0.125, 0.125, 0.125], ["Fe", "16d", 0.5, 0.5, 0.5], ["O", "32e", 0.261, 0.261, 0.261]], "relaxed_in": "B3LYP", "starting_structure": "a measured one from the Crystallography Open Database"}, "notes_on_the_results": {"notes": ["Electronic permittivity ε∞, with the ions held: 6.05. Well below the gap and above the vibrations, the mean gives a refractive index of 2.459.", "Born charges in e, as means over directions: Mn +2.22, Fe +3.68 (principal values +2.91, +2.91 and +5.22), O −2.40.", "Static permittivity, with the ions free and the cell held: 23.5. Of the 17.5 that the ions add to the mean, 13.8 comes from the vibration at 262 cm⁻¹ (kinetic energy 64% O, 19% Mn and 17% Fe) and 2.21 from that at 172 cm⁻¹ (56% Fe and 40% Mn). The polar vibrations' mean frequency, weighted by what each adds and taken over inverse squares, is 248 cm⁻¹.", "Optical vibrations at Γ, without the longitudinal shift, in cm⁻¹: 113 (×3), 172* (×3), 188 (×2), 192 (×3), 262* (×3), 294 (×3), 317 (×3), 327 (×2), 345* (×3), 405, 441 (×3), 455 (×2), 499* (×3), 552 (×3), 599, 621. Those marked * are infrared-active. The lowest one's kinetic energy is 97% Fe, and the highest one's 100% O. With the field that a long polar wave brings, the polar vibrations reach 586 cm⁻¹ at most, so the highest frequency is still the 621 of one that isn't polar."]}, "run_times": {"this_calculation": ["Our DFT code, B3LYP DFPT Γ-point phonons with their ground state (14 atoms, 3×3×3 k-mesh, spin-polarised): 11 min on 16 vCPUs (Intel Xeon).", "Our DFT code, B3LYP single point (14 atoms, 4×4×4 k-mesh, spin-polarised): 1.9 min on 16 vCPUs (Intel Xeon).", "Our DFT code, B3LYP DFPT permittivity and Born charges with their ground state (14 atoms, 4×4×4 k-mesh, spin-polarised): 3.4 min on 32 vCPUs (Intel Xeon).", "Together these used 5.3 vCPU-hours."]}}